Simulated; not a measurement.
{"formula": "C18H12F2O6", "space_group": "P2_1/c", "property": "Bader charges", "method": {"name": "r²SCAN+rVV10, with Bader's analysis of the density", "program": "our DFT code", "known_error": "In our tests on over 100 crystals, our DFT code's and VASP's mean charges of an element differed by 0.01 e in the median, and by about 0.3 e at most, in perchlorates, where our DFT code's match a calculation with all the electrons."}, "notes": ["Sites are numbered by element in the order of the structure's list, and are given only where an element's atoms differ by 0.05 e or more.", "A Bader charge is not an oxidation state: in a salt it's usually smaller, and in an alloy it also counts how the atoms share the space.", "Our own script averages the atoms' charges, and gives any maximum of the density on a bond between two like atoms of a non-metal or metalloid to those atoms.", "The remaining notes are on the crystal's structure and ground state.", "In a crystal of molecules, the gap in r²SCAN+rVV10 was typically 35 to 45% narrower than by G₀W₀ in our tests."], "values": {"mean_charges_e": {"C": 0.4, "H": 0.1, "O": -1.19, "F": -0.7}, "charges_of_unlike_sites_e": {"C1": -0.15, "C2": 0.51, "C3": 2.32, "C4": 0.02, "C5": 0.41, "C6": 0.02, "C7": 0.01, "C8": 0.47, "C9": 0.03, "O1": -1.25, "O2": -1.13, "O3": -1.18}, "mean_basin_volumes_Å3": {"C": 9.5, "H": 5.9, "O": 15.0, "F": 16.0}}, "structure": {"cell": {"a": 14.035, "b": 3.866, "c": 13.812, "beta": 99.56}, "sites": [["C", "4e", 0.017, 0.0663, 0.4673], ["C", "4e", 0.0525, 0.2301, 0.3862], ["C", "4e", 0.1676, 0.1422, 0.2852], ["C", "4e", 0.246, 0.5892, 0.6067], ["C", "4e", 0.2918, 0.0397, 0.196], ["C", "4e", 0.2892, 0.5403, 0.5243], ["C", "4e", 0.3796, 0.2102, 0.2064], ["C", "4e", 0.3764, 0.1335, 0.035], ["C", "4e", 0.4235, 0.2434, 0.6242], ["H", "4e", -0.002, 0.2195, 0.3201], ["H", "4e", 0.0724, 0.0013, 0.9029], ["H", "4e", 0.1789, 0.7315, 0.6021], ["H", "4e", 0.2571, 0.6418, 0.4534], ["H", "4e", 0.4123, 0.1899, 0.7774], ["H", "4e", 0.4917, 0.1099, 0.6282], ["O", "4e", 0.1255, 0.1612, 0.7252], ["O", "4e", 0.1384, 0.0458, 0.3685], ["O", "4e", 0.2517, 0.5165, 0.7815], ["F", "4e", 0.4173, 0.1858, 0.9542]], "relaxed_in": "r²SCAN+rVV10", "starting_structure": "a measured one from the Crystallography Open Database"}, "ground_state": {"method": "r²SCAN+rVV10", "program": "our DFT code", "energy_above_hull_meV_per_atom": 331, "magnetic_order": "none"}, "notes_on_the_results": {"notes": ["The remaining notes are on the crystal's structure and ground state.", "Its volume ends 6% smaller than in the measured structure from which it began. The calculation leaves out thermal and zero-point expansion."]}, "run_times": {"this_property": ["Our DFT code, r²SCAN+rVV10 single point with Bader charges (76 atoms, 60 k-points): 53 s on 16 vCPUs (Intel Xeon)."]}}